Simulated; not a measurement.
{"formula": "Hf3Zr3CoGa2", "space_group": "P-62m", "property": "relaxed structure and formation energy", "method": {"name": "r²SCAN", "program": "dft", "known_error": "On magnetic metals in our tests, it missed measured formation enthalpies by 0.08 eV per atom and volumes by 2% on average. Its competing phases and elements may have used any of our builds. Put on one zero, their energies agreed within 0.13 meV per atom in nine of ten, but about one magnetic run in fifty ended in another state."}, "notes": ["A learned potential took the relaxation's first steps, and DFT finished it. No distortion of lower symmetry was looked for, except any that an order of spins or orbitals brings, so the crystal may be unstable against one.", "The values with spin–orbit coupling rest on a further run, with no atom moved and the spins started along c. All the others leave it out.", "The hull is built from a list of measured and predicted phases of these elements, in the same method. Most of those were relaxed by a learned potential and then loosely by DFT, which in a few left the potential's cell as it was.", "In our tests the cohesive energies of 22 transition metals missed by 0.4 eV per atom on average, and a compound carries its elements' errors in proportion.", "The states at the Fermi level are averaged over about 0.1 eV.", "r²SCAN puts the magnetic metals Cr, Fe and Co too low in energy beside many of their compounds, so one that has been made can seem unstable, most of all where that element is among its competing phases. In our tests, the formation energies of CoSb, Co₂P, Zr₂Co, HfCo₂, FeGe, FeSi and Cr₃Si lay about 0.1 to 0.2 eV per atom above measured ones, but those of Pt's alloys with Cr or Fe (CrPt₃, FePt, FePt₃ and Fe₃Pt) lay about as far below."], "caution": "Some of these results are doubtful; see the notes after them.", "structure": {"cell": {"a": 7.794, "c": 3.321}, "sites": [["Hf", "3f", 0.4023, 0, 0], ["Zr", "3g", 0.7499, 0, 0.5], ["Co", "1a", 0, 0, 0], ["Ga", "2d", "1/3", "2/3", 0.5]], "relaxed_in": "r²SCAN", "before_relaxation": {"source": "a calculated one from the Open Quantum Materials Database", "space_group": "P-62m", "cell": {"a": 7.824, "c": 3.316}, "sites": [["Hf", "3f", 0.4017, 0, 0], ["Zr", "3g", 0.7479, 0, 0.5], ["Co", "1a", 0, 0, 0], ["Ga", "2d", "1/3", "2/3", 0.5]]}}, "values": {"formation_energy_eV_per_atom": -0.374, "energy_above_hull_meV_per_atom": 62, "cohesive_energy_eV_per_atom": 5.55, "band_gap_eV": 0.0, "states_at_fermi_level_per_eV_per_atom": 0.92, "unenhanced_sommerfeld_coefficient_mJ_per_K2_per_mol_of_atoms": 2.17, "density_g_per_cm3": 9.58, "volume_Å3_per_atom": 19.41, "magnetic_order": "ferromagnetic", "kind_of_order_is_decided_in_this_method": true, "net_moment_μB_per_formula_unit": 0.99, "formation_energy_with_spin_orbit_eV_per_atom": -0.376, "band_gap_with_spin_orbit_eV": 0.0, "states_at_fermi_level_with_spin_orbit_per_eV_per_atom": 0.94, "dimensions_of_bonding": 3, "is_polar": false, "nearest_neighbours_Å": {"Zr–Co": 2.56, "Hf–Ga": 2.9}, "neighbours": {"Hf": "4 Ga at 2.90 Å, 1 Co at 3.13 Å, 6 Zr (2 at 3.18 and 4 at 3.21 Å) and 2 Hf at 3.32 Å", "Zr": "2 Co at 2.56 Å (81° apart), 2 Ga at 2.98 Å, 6 Hf (2 at 3.18 and 4 at 3.21 Å) and 4 Zr (2 at 3.32 and 2 at 3.38 Å)", "Co": "6 Zr at 2.56 Å and 3 Hf at 3.13 Å", "Ga": "6 Hf at 2.90 Å, 3 Zr at 2.98 Å and 2 Ga at 3.32 Å"}, "shortest_distances_of_other_pairs_Å": {"Co–Co": 3.32}, "lowest_mixture_of_other_formulas": [{"formula": "Zr3Ga2", "space_group": "P4/mbm", "share_of_atoms": 0.556, "formation_energy_eV_per_atom": -0.619, "structure_is_from": "the Materials Project"}, {"formula": "HfCo", "space_group": "Pm-3m", "share_of_atoms": 0.222, "formation_energy_eV_per_atom": -0.412, "structure_is_from": "the Materials Project"}, {"formula": "Hf", "share_of_atoms": 0.222}], "energy_above_that_mixture_meV_per_atom": 62}, "notes_on_the_results": {"notes": ["The formation energy is relative to hcp Hf, ω-Zr (lower in r²SCAN than its usual form), ferromagnetic fcc Co (lower in r²SCAN than its usual form) and α-Ga.", "Another structure of this formula, one from OQMD in space group P-62m too but with its atoms arranged differently, lies 49 meV per atom below the crystal. That structure has a formation energy of −0.423 eV per atom and 19.5 Å³ per atom, and is listed with 9 atoms in its primitive cell. On its own mesh of k-points, that structure's gap is zero in r²SCAN.", "DFT often gives a metal weak moments that the real one lacks, so this one's may not be real."]}, "run_times": {"relaxation_and_ground_state": ["The learned potential PET-OMat, first guess at the structure, which DFT may not use (9 atoms): 8 s on 4 vCPUs (Intel Xeon).", "r²SCAN single point, 6 runs (9 atoms): from 8 s (300 k-points, light settings) to 41 s (735 k-points, spin-polarised) on 4 vCPUs (AMD EPYC), summing to 1.8 min.", "r²SCAN single point, 4 runs (spin-polarised, light settings): from 60 s (18 atoms, 150 k-points) to 2.5 min (18 atoms, 216 k-points) on 16 vCPUs (Intel Xeon), summing to 6.9 min.", "r²SCAN relaxation (9 atoms, 275 k-points, 5 steps): 15 s on 4 vCPUs (AMD EPYC).", "r²SCAN relaxation, 2 runs (9 atoms, 735 k-points, 4 steps): 28 s and 49 s (spin-polarised) on 16 vCPUs (Intel Xeon).", "r²SCAN single point (9 atoms, 735 k-points, spin-polarised): 3.4 min on 16 vCPUs (Intel Xeon).", "r²SCAN relaxation (9 atoms, 735 k-points, spin-polarised, 4 steps): 11 min on 16 vCPUs (Intel Xeon).", "r²SCAN single point with band energies (9 atoms, 735 k-points, bands at 144 k-points, spin-polarised): 57 s on 16 vCPUs (Intel Xeon).", "r²SCAN single point with density of states (9 atoms, 144 k-points, 1,152-point k-mesh for the density of states, spin-polarised): 13 s on 16 vCPUs (AMD EPYC).", "r²SCAN+SOC single point with density of states (9 atoms, 144 k-points, 1,152-point k-mesh for the density of states): 99 s on 16 vCPUs (Intel Xeon).", "Together these used 6.9 vCPU-hours."]}}